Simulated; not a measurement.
{"formula": "Na2TlYBr6", "space_group": "R3", "property": "refractive index and optical absorption", "method": {"name": "r²SCAN with spin–orbit coupling, by independent particles, with the shift that would give HSE06's gap without the coupling, and without excitons, local fields or phonons", "program": "dft", "known_error": "In our tests it missed 15 measured gaps of compounds of Tl, Pb or Bi by 0.4 eV on average, mostly too low, and eight refractive indices were 4% too high."}, "notes": ["Each transition is smeared by 0.1 eV, which limits how well an onset is placed.", "In our tests on five halides of Tl or Pb, HSE06's gap with the coupling was 0.4 to 1.0 eV narrower than the measured one.", "The remaining notes are on the crystal's structure and ground state.", "The gap of a halide in r²SCAN+rVV10 is typically 25 to 35% too narrow, by our tests.", "With spin–orbit coupling a gap in r²SCAN+rVV10 is usually too narrow, so it needn't be nearer the real one than the gap without."], "structure": {"cell": {"a": 7.424, "c": 20.285}, "sites": [["Na", "3a", 0, 0, 0], ["Na", "3a", 0, 0, 0.4826], ["Tl", "3a", 0, 0, 0.1951], ["Y", "3a", 0, 0, 0.6744], ["Br", "9b", 0.0062, 0.3237, 0.7468], ["Br", "9b", 0.0171, 0.6106, 0.2528]], "relaxed_in": "r²SCAN+rVV10", "starting_structure": "a calculated one from the Alexandria database"}, "values": {"refractive_index_at_long_wavelengths": 1.85, "electronic_permittivity": 3.42, "refractive_index_at_589_nm": 1.9, "refractive_index_at_589_nm_by_polarisation": {"across c": 1.91, "along c": 1.89}, "birefringence_at_long_wavelengths": 0.014, "birefringence_at_589_nm": 0.015, "abbe_number": 22, "onset_of_direct_absorption_at_1_per_μm_eV": 4.54, "onset_above_band_gap_eV": 0.06, "onset_of_direct_absorption_at_10_per_μm_eV": 4.59, "direct_absorption_at_589_nm_per_μm": 0, "efficiency_of_an_ideal_solar_cell_0.5_μm_thick_by_direct_absorption_percent": 0.0}, "ground_state": {"method": "r²SCAN+rVV10", "program": "dft", "energy_above_hull_meV_per_atom": 33, "magnetic_order": "none"}, "notes_on_the_results": {"notes": ["Every transition is moved up by 0.58 eV, which without the coupling would make the least direct gap 4.89 eV, as in HSE06. The coupling narrows r²SCAN's least direct gap by 0.35 eV, to 3.96 eV, which the shift makes 4.54 eV. It narrows r²SCAN's band gap by 0.32 eV, and the same change turns the 4.79 eV in HSE06 into 4.48 eV.", "Up to 12 eV, the mean ε₂, smoothed by 0.1 eV, has peaks of 2.1 at 4.8 eV, 4.2 at 6.0 eV, 3.4 at 7.1 eV and 3.7 at 10.5 eV.", "Without the coupling, by the same functional and shift, absorption would reach 1 per μm at 4.89 eV, which is 0.10 eV above its band gap of 4.79 eV; the index at 589 nm would be 1.89; the Abbe number would be 24.1; a film's efficiency would be 0.0%."]}, "run_times": {"this_property": ["r²SCAN single point, 2 runs (10 atoms): 7 s (3×3×3 k-mesh) and 15 s (5×5×5 k-mesh) on 4 vCPUs (Intel Xeon).", "r²SCAN single point with band energies, 3 runs (10 atoms, 3×3×3 k-mesh): from 9 s (bands at 15 k-points) to 32 s (bands at 64 k-points) on 4 vCPUs (Intel Xeon), summing to 73 s.", "HSE06 single point with band energies (10 atoms, 16 k-points, bands at 7 k-points): 31 s on 16 vCPUs (Intel Xeon).", "r²SCAN+SOC single point with band energies (10 atoms, 3×3×3 k-mesh, with a search for the band edges over many further k-points): 4 s on 16 vCPUs (AMD EPYC).", "r²SCAN+SOC single point with independent-particle optics (10 atoms, 4×4×4 k-mesh, 12×12×12 k-mesh for the optics, 208 bands): 8.8 min on 16 vCPUs (Intel Xeon).", "r²SCAN single point with independent-particle optics (10 atoms, 4×4×4 k-mesh, 12×12×12 k-mesh for the optics, 104 bands): 33 s on 16 vCPUs (AMD EPYC).", "r²SCAN single point with independent-particle optics (10 atoms, 4×4×4 k-mesh, 104 bands, k·p interpolation between the k-points): 52 s on 4 vCPUs (Intel Xeon).", "Together these used 2.8 vCPU-hours."]}}